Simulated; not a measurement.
{"formula": "Cs2VSe3", "space_group": "Cmcm", "property": "Bader charges", "method": {"name": "r²SCAN+rVV10, with Bader's analysis of the density", "program": "our DFT code", "known_error": "In our tests on over 100 crystals, our DFT code's and VASP's mean charges of an element differed by 0.01 e in the median, and by about 0.3 e at most, in perchlorates, where our DFT code's match a calculation with all the electrons."}, "notes": ["Sites are numbered by element in the order of the structure's list, and are given only where an element's atoms differ by 0.05 e or more.", "A Bader charge is not an oxidation state: in a salt it's usually smaller, and in an alloy it also counts how the atoms share the space.", "Our own script averages the atoms' charges, and gives any maximum of the density on a bond between two like atoms of a non-metal or metalloid to those atoms.", "The remaining notes are on the crystal's structure and ground state.", "Without a U, the gap in r²SCAN+rVV10 of a compound with moments on an open d shell can be several times too narrow.", "r²SCAN+rVV10 can choose the wrong magnetic order, or give one to a crystal that really has none."], "caution": "The crystal's structure or ground state is in some doubt; see the notes after the results.", "structure": {"cell": {"a": 12.595, "b": 9.411, "c": 6.786}, "sites": [["Cs", "8g", 0.1556, 0.1666, 0.25], ["V", "4c", 0, 0.5851, 0.25], ["Se", "4c", 0, 0.8295, 0.25], ["Se", "8e", 0.3717, 0, 0]], "relaxed_in": "r²SCAN+rVV10", "starting_structure": "a calculated one from the Open Quantum Materials Database"}, "values": {"mean_charges_e": {"Cs": 0.79, "V": 1.44, "Se": -1.01}, "charges_of_unlike_sites_e": {"Se1": -1.04, "Se2": -0.99}, "mean_basin_volumes_Å3": {"Cs": 38.4, "V": 10.9, "Se": 37.8}}, "ground_state": {"method": "r²SCAN+rVV10", "program": "our DFT code", "energy_above_hull_meV_per_atom": 22, "magnetic_order": "ferromagnetic", "kind_of_order_is_decided_in_this_method": false}, "notes_on_the_results": {"notes": ["The remaining notes are on the crystal's structure and ground state.", "Another structure of this formula, one built by analogy with a form of CsRbVSe₃, in space group C2/m, lies 7 meV per atom below the crystal.", "The magnetic order is undecided, since the lowest states are too close to rank with confidence.", "The gap depends on the order: in r²SCAN+rVV10 and on the same k-points, another state, with opposed spins and no net moment, has a gap that is 0.05 eV wider."]}, "run_times": {"this_property": ["Our DFT code, r²SCAN+rVV10 single point with Bader charges (12 atoms, 96 k-points, spin-polarised): 55 s on 16 vCPUs (Intel Xeon)."]}}